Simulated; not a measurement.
{"formula": "Mo2S3", "space_group": "P2_1/m", "property": "relaxed structure and ground state", "method": {"name": "AM05", "program": "VASP 6.6.1", "in_general": "The crystal is relaxed with density functional theory in VASP, a plane-wave PAW code, using AM05, a GGA functional, with spin. DFT starts from a learned potential's guess (PET-MAD or PET-OMat) where that lies near the starting structure, and from the starting structure too where the guess goes far. A few collinear magnetic orders are tried wherever a moment survives, and the relaxation keeps the starting symmetry unless such an order lowers it. All this is at 0 K, for perfectly ordered crystals, without zero-point energy, spin–orbit coupling, a Hubbard U or long-range dispersion forces. VASP gives the energies, forces and stresses, and our own optimiser moves the atoms and the cell, with the stress corrected for the finite cutoff."}, "structure": {"cell": {"a": 6.066, "b": 3.151, "c": 8.535, "beta": 102.76}, "sites": [["Mo", "2e", 0.1096, 0.25, 0.1293], ["Mo", "2e", 0.3112, 0.25, 0.5094], ["S", "2e", 0.507, 0.25, 0.301], ["S", "2e", 0.7253, 0.25, 0.0152], ["S", "2e", 0.9748, 0.25, 0.6569]], "relaxed_in": "AM05", "starting_structure": "a measured one from the Crystallography Open Database", "before_relaxation": {"space_group": "P2_1/m", "cell": {"a": 6.092, "b": 3.208, "c": 8.634, "beta": 102.43}, "sites": [["Mo", "2e", 0.108, 0.25, 0.132], ["Mo", "2e", 0.31, 0.25, 0.509], ["S", "2e", 0.505, 0.25, 0.303], ["S", "2e", 0.729, 0.25, 0.016], ["S", "2e", 0.963, 0.25, 0.661]]}}, "values": {"volume_Å3_per_atom": 15.91, "density_g_per_cm3": 6.01, "band_gap_eV": 0.0, "magnetic_order": "none"}, "measured": ["Measured at an unlisted temperature: a = 6.092 Å, b = 3.208 Å, c = 8.634 Å and β = 102.43° (Journal of Solid State Chemistry 2, 188, 1970; COD 1527605). The relaxed volume is 3.4% smaller. In the measured cell, the relaxed fractional coordinates put every atom within 0.09 Å of its measured place."], "notes_on_the_results": {"notes": ["Relaxed Mo₂S₃: space group P2_1/m, 10 atoms in the primitive cell, 15.91 Å³ per atom, 6.01 g/cm³", "Neighbours: Mo1 has 6 S at 2.32 to 2.55 Å and 5 Mo (2 at 2.80, 2 at 3.15 and 1 at 3.20 Å) [MoS₆ octahedron, angles 76 to 107°]. Mo2 has 6 S (3 at 2.35, 2 at 2.53 and 1 at 2.62 Å) and 5 Mo (2 at 2.81, 2 at 3.15 and 1 at 3.20 Å) [MoS₆ octahedron, uneven bonds, angles 76 to 106°]. S1 has 4 Mo (3 at 2.35 and 1 at 2.53 Å). S2 has 3 Mo (1 at 2.32 and 2 at 2.36 Å). S3 has 5 Mo (2 at 2.53, 2 at 2.55 and 1 at 2.62 Å).", "Elemental S couldn't be calculated in AM05, so there is no formation energy.", "Magnetism: no moments. No lower state came from starting with parallel spins.", "Band gap (AM05): none, so it is a metal. The density of states at the Fermi level, averaged over about 0.1 eV, is 0.44 per eV per atom."]}, "run_times": {"this_calculation": ["VASP, AM05 single point, 4 runs (10 atoms): from 35 s (30 k-points, spin-polarised, light settings) to 73 s (144 k-points, spin-polarised, light settings) on 16 vCPUs, summing to 3.6 min.", "The learned potential PET-OMat, finite-difference Hessian to precondition DFT's relaxation, 2 runs (10 atoms): 12 to 13 s each on 4 vCPUs (AMD EPYC).", "VASP, AM05 relaxation, 2 runs (10 atoms): 2.9 min (120 k-points, 5 steps) and 3.2 min (300 k-points, 3 steps) on 16 vCPUs.", "VASP, AM05 single point with band energies (10 atoms, 294 k-points, bands at 216 k-points): 2.2 min on 16 vCPUs (AMD EPYC).", "Together these used 3.2 vCPU-hours."]}}